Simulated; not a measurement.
{"formula": "Ag3Zn3In", "space_group": "P6_3/m", "property": "orbital make-up of the electronic states", "method": {"name": "r²SCAN, with Löwdin's projections of the states", "program": "our DFT code", "known_error": "In our tests on 61 crystals, our DFT code and VASP agreed within 0.05 eV on a centre and 1 point on a share nine times in ten, but another choice of orbitals often changes a share by 10 to 60% of itself, and typically moves a centre by 0.1 eV, or by 0.3 for an early metal's d and 0.7 for a metal's p."}, "notes": ["Our DFT code projects the states on free atoms' orbitals, made orthogonal by Löwdin's method, and our own script averages over energy, so counts and shares are approximate.", "A shell's centre is the mean energy of the middle 80% of its filled states, over all its element's atoms, and its marks are the means around their 10% and 90% points. Its count includes its share of the bonds, so a formally empty shell has one too.", "In our tests against measurement (in arXiv:1505.05245 and arXiv:2007.11150), r²SCAN put the d states of Zn and Cd 1.6 to 3.2 eV too high.", "Energies are from the Fermi level, and states are counted down to −12 eV, or −17 for Zn 3d, In 5s and In 5p. A shell may have gaps between its marks, so its centre is a mean and needn't be a level. Weight in a distant band can pull a mark far out, and the centre too.", "Densities of states are of both spins, and are converged to about 5%, except beside narrow peaks and in dips. Those at the Fermi level are averaged over about 0.1 eV, so beside a steep edge they take in its tail.", "These states are calculated without spin–orbit coupling, which would split In 5p."], "caution": "Some of these results are doubtful; see the notes after them.", "structure": {"cell": {"a": 7.6, "c": 4.652}, "sites": [["Ag", "6h", 0.4544, 0.0922, 0.25], ["Zn", "6h", 0.0414, 0.8188, 0.25], ["In", "2c", "1/3", "2/3", 0.25]], "relaxed_in": "r²SCAN", "starting_structure": "a calculated one from the Alexandria database"}, "values": {"filled_shells": {"Ag 4d": {"electrons_per_atom": 9.8, "centre_eV": -5.38, "lower_mark_eV": -6.5, "upper_mark_eV": -4.3}, "Zn 3d": {"electrons_per_atom": 10.0, "centre_eV": -7.79, "lower_mark_eV": -8.3, "upper_mark_eV": -7.2}, "In 5s": {"electrons_per_atom": 1.5, "centre_eV": -6.18, "lower_mark_eV": -8.8, "upper_mark_eV": -1.4}, "In 5p": {"electrons_per_atom": 3.0, "centre_eV": -3.39, "lower_mark_eV": -7.0, "upper_mark_eV": -0.6}}, "states_at_the_fermi_level_per_eV_per_atom": 0.24, "mean_states_per_eV_per_atom_in_ranges_from_the_fermi_level": {"−1.5 to 0 eV": 0.28, "−0.3 to 0 eV": 0.27, "0 to 0.3 eV": 0.24, "0 to 1.5 eV": 0.21}, "shares_at_the_fermi_level_percent": {"In 5p": 31, "Ag 4d": 8, "In 5s": 4, "Zn 3d": 1, "the rest": 56}, "states_at_the_fermi_level_per_eV_per_atom_of_its_element": {"Ag 4d": 0.047, "Zn 3d": 0.006, "In 5s": 0.064, "In 5p": 0.53}}, "ground_state": {"method": "r²SCAN", "program": "our DFT code", "energy_above_hull_meV_per_atom": 35, "magnetic_order": "none"}, "notes_on_the_results": {"notes": ["Within 1.5 eV of the Fermi level the density of states, per eV and atom and averaged over about 0.1 eV, is highest (0.31) at −1.20 eV. Within 1.5 eV of the Fermi level it is lowest (0.14) at +1.15 eV.", "The rest of the states lies in shells that aren't named, such as most elements' outer s, or in no orbital, as between the atoms. At the Fermi level it is so large that the named shells are a poor description. Most metals' empty p shells aren't projected on, so their neighbours' counts and shares take in part of that weight."]}, "run_times": {"this_property": ["Our DFT code, r²SCAN single point with density of states (14 atoms, 288 k-points, 1,400-point k-mesh for the density of states): 48 s on 16 vCPUs (Intel Xeon)."]}}